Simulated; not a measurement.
{"formula": "CuAuSe3", "space_group": "Pnma", "property": "orbital make-up of the electronic states", "method": {"name": "r²SCAN, with Löwdin's projections of the states", "program": "our DFT code", "known_error": "In our tests on 61 crystals, our DFT code and VASP agreed within 0.05 eV on a centre and 1 point on a share nine times in ten, but another choice of orbitals often changes a share by 10 to 60% of itself, and typically moves a centre by 0.1 eV, or by 0.3 for an early metal's d and 0.7 for a metal's p."}, "notes": ["Our DFT code projects the states on free atoms' orbitals, made orthogonal by Löwdin's method, and our own script averages over energy, so counts and shares are approximate.", "A shell's centre is the mean energy of the middle 80% of its filled states, over all its element's atoms, and its marks are the means around their 10% and 90% points. Its count includes its share of the bonds, so a formally empty shell has one too.", "Energies are from the Fermi level, and states are counted down to −12 eV, or −17 for Se 4p. A shell may have gaps between its marks, so its centre is a mean and needn't be a level. Weight in a distant band can pull a mark far out, and the centre too.", "Densities of states are of both spins, and are converged to about 5%, except beside narrow peaks and in dips. Those at the Fermi level are averaged over about 0.1 eV, so beside a steep edge they take in its tail.", "The rest of the states lies in shells that aren't named, such as most elements' outer s, or in no orbital, as between the atoms. Most metals' empty p shells aren't projected on, so their neighbours' counts and shares take in part of that weight.", "These states are calculated without spin–orbit coupling, which would split Au 5d and Se 4p."], "values": {"filled_shells": {"Cu 3d": {"electrons_per_atom": 9.7, "centre_eV": -2.31, "lower_mark_eV": -3.7, "upper_mark_eV": -1.1}, "Au 5d": {"electrons_per_atom": 9.3, "centre_eV": -4.57, "lower_mark_eV": -6.2, "upper_mark_eV": -2.9}, "Se 4p": {"electrons_per_atom": 4.4, "centre_eV": -3.45, "lower_mark_eV": -6.4, "upper_mark_eV": -0.7}}, "states_at_the_fermi_level_per_eV_per_atom": 0.33, "mean_states_per_eV_per_atom_in_ranges_from_the_fermi_level": {"−1.5 to 0 eV": 0.62, "−0.3 to 0 eV": 0.63, "0 to 0.3 eV": 0.18, "0 to 1.5 eV": 0.26}, "shares_at_the_fermi_level_percent": {"Se 4p": 69, "Cu 3d": 17, "Au 5d": 9, "the rest": 6}, "states_at_the_fermi_level_per_eV_per_atom_of_its_element": {"Cu 3d": 0.28, "Au 5d": 0.14, "Se 4p": 0.38}}, "structure": {"cell": {"a": 6.56, "b": 8.647, "c": 8.121}, "sites": [["Cu", "4c", -0.0001, 0.25, 0.3901], ["Au", "4a", 0, 0, 0], ["Se", "4c", 0.3606, 0.25, 0.3792], ["Se", "8d", 0.1743, 0.6092, 0.3943]], "relaxed_in": "r²SCAN", "starting_structure": "a calculated one from the Alexandria database"}, "ground_state": {"method": "r²SCAN", "program": "our DFT code", "energy_above_hull_meV_per_atom": 56, "magnetic_order": "none"}, "notes_on_the_results": {"notes": ["Within 1.5 eV of the Fermi level the density of states, per eV and atom and averaged over about 0.1 eV, is highest (1.23) at the lower end of that range. Within 1.5 eV of the Fermi level it is lowest (0.12) at the upper end of that range."]}, "run_times": {"this_property": ["Our DFT code, r²SCAN single point with density of states (20 atoms, 120 k-points, 640-point k-mesh for the density of states): 72 s on 16 vCPUs (AMD EPYC)."]}}